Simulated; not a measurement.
{"formula": "VMn", "space_group": "Pm-3m", "property": "magnetic ordering temperature, exchange couplings and magnons", "method": {"name": "r²SCAN linear response, with a classical Monte Carlo", "program": "The DFT code and UppASD 6.0.2"}, "notes": ["The spins are turned slightly, with all the electrons free to relax, and the energy is mapped on E = −Σ J e·e over pairs of unit vectors, so a positive J favours parallel spins.", "The Curie–Weiss temperature is much rougher than an ordering temperature, and can have the wrong sign where couplings compete.", "A coupling's neighbours are the number of such pairs that an atom of its first site has, on average.", "The remaining notes are on the crystal's structure and ground state.", "r²SCAN can give a metal moments that are too large, or that the real one lacks, and can choose the wrong order.", "r²SCAN's large moments on V made several metals' volumes over 5% too large in our tests."], "caution": "Some of these results are doubtful; see the notes after them.", "values": {"curie_temperature_K": 2780, "mean_field_temperature_K": 3770, "curie_weiss_temperature_K": -7550, "model_keeps_the_order": true, "magnon_bandwidth_meV": 907, "spin_wave_stiffness_meV_Å2": 19200, "exchange_stiffness_pJ_per_m": 62, "mean_spins_with_what_they_induce_μB": {"V": 2.31, "Mn": 2.52}, "chief_couplings": [{"pair": "V–Mn", "distance_Å": 2.58, "neighbours": 8, "spins": "opposed", "J_meV": -156.5}, {"pair": "V–Mn", "distance_Å": 4.93, "neighbours": 24, "spins": "opposed", "J_meV": -8.0}, {"pair": "V–V", "distance_Å": 2.97, "neighbours": 6, "spins": "parallel", "J_meV": -66.6}, {"pair": "V–V", "distance_Å": 4.21, "neighbours": 12, "spins": "parallel", "J_meV": -7.7}, {"pair": "Mn–Mn", "distance_Å": 2.97, "neighbours": 6, "spins": "parallel", "J_meV": -28.8}, {"pair": "Mn–Mn", "distance_Å": 4.21, "neighbours": 12, "spins": "parallel", "J_meV": -19.7}, {"pair": "Mn–Mn", "distance_Å": 5.15, "neighbours": 8, "spins": "parallel", "J_meV": -9.7}]}, "structure": {"cell": {"a": 2.975}, "sites": [["V", "1a", 0, 0, 0], ["Mn", "1b", 0.5, 0.5, 0.5]], "relaxed_in": "r²SCAN", "starting_structure": "a measured one from the Crystallography Open Database"}, "ground_state": {"method": "r²SCAN", "program": "dft", "energy_above_hull_meV_per_atom": 0, "magnetic_order": "ferrimagnetic"}, "notes_on_the_results": {"notes": ["Its ordering temperature is far above any that has been measured, so it is probably much too high.", "In this calculation it is a metal.", "All of one atom's couplings add up to: V +988, Mn +961 meV. In such a sum each counts as positive where it favours this order. The model fades them out between 12 and 24 Å, and each sum is of the faded ones, though the chief couplings are given whole. In the model, parallel spins lie 1470 meV per spin above this order, with the structure held.", "In the model this order is stable against every small turn, so no spiral, canting or other order lies lower.", "Couplings that oppose this order cancel 37% of those that favour it. The Monte Carlo's figure is sensitive to errors in that share. In a ferrimagnet the Curie–Weiss temperature describes only the susceptibility far above the transition, and says little about the transition itself.", "The magnons are from linear spin-wave theory without anisotropy. The higher magnons would be broadened by the electrons' spin flips.", "The response is on a k-mesh of 8,788 points, with a smearing of 0.1 eV.", "A metal's distant couplings converge slowly. In our test on 142 metals of up to 16 atoms, by the force theorem, a k-mesh 1.5 times as fine, with the couplings faded out by 36 Å, changed the mean-field temperature by a median 1%. It changed those stiffnesses and magnon speeds that we would give as values by a median 3%, and one in ten by over 14%, and it reversed the order's stability against small turns in 9 of the metals.", "The remaining notes are on the crystal's structure and ground state.", "Its volume ends 8% larger than in the measured structure from which it began, which is beyond the usual error.", "Learned potentials relaxed some other structures of this formula and put them higher, and DFT didn't calculate them, so one may still be lower."]}, "run_times": {"this_property": ["r²SCAN single point (2 atoms, 9×9×9 k-mesh, spin-polarised, light settings): 2 s on 4 vCPUs (AMD EPYC).", "r²SCAN single point with exchange couplings (2 atoms, 8,788 k-points, spin-polarised): 12 min on 4 vCPUs (Intel Xeon).", "UppASD, classical Heisenberg Monte Carlo temperature scan with the model's ground state and spin waves (2 spins and 4,476 couplings per cell, supercells of some thousands of spins): 18 min on 4 vCPUs (AMD EPYC).", "Together these used 2.0 vCPU-hours."]}}